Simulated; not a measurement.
{"material": "amorphous SiO₂/largely crystalline HfO₂ with an oxide layer of 50% Ho and 50% W", "family": "dipole layers between amorphous silica and largely crystalline hafnia", "design": {"dopant": "W", "codopant": "Ho", "share": 50}, "added_cations_1e14_per_cm2": {"Ho": 3.63, "W": 3.63}, "method": "Learned potentials made this structure. NEP89 quenched the two films, and PET-MAD relaxed them, and then, with every mass set to 25 u, melted the middle of the stack at 5000 K, held it at 3200 K for 4.5 ps, cooled it to 1400 K in 9 ps and then to 100 K, and relaxed it. r²SCAN in our DFT code at 500 eV (PAW, Γ point, dipole correction) then relaxed it for up to 12 steps, towards 0.12 eV/Å. Atoms tagged 0 stayed where the potentials put them, and those tagged 2 moved as one body. The undoped stacks' and crystalline oxides' values were calculated beforehand in our DFT code, with the same PAW files. A threshold shift is the vacuum step of a blank, which is the same stack with a layer of HfO₂, less this stack's. The learned potential is poor for open 4f shells, so it melted Y in place of Ho, and only the DFT relaxation tells the two apart. There Ho is trivalent, with its 4f electrons held in the core, so their levels are left out of the gap.", "check_against_measurements": "This method missed its check: for six elements, differences between mean shifts were 0.32 V off, where 0.25 was allowed and predicting no change gives 0.44. That supports a large change's direction, and not its size. The other quantities are unchecked. No measured shift was compared for Ho. No measured shift was compared for W.", "limits": "There is no silicon channel, gate metal or fixed charge, and the layer was put at the interface by hand. The potentials have no explicit long-range electrostatics. PET-MAD's energies favour large dipoles more than r²SCAN's do, so it probably exaggerates differences between layers. The slab's free faces can set its gap. The melt's height is fixed by an assumed volume for each oxide, which the added thickness mostly repeats.", "note": "This is one small glass. Its step scatters from glass to glass by 0.6 to 1.2 V, depending on the layer, so only the mean of many is a prediction. A state's shares are as our DFT code divides it among the atoms, and another division would give other shares.", "caution": "Some of these results are doubtful; see the notes after them.", "zero_of_the_shifts": "The blank only adds HfO₂ to HfO₂, which should shift nothing, yet its vacuum step lies 0.26 ± 0.05 V from that of the stack with no layer, for an unknown cause. So the zero of these shifts is unsure by about that much, and those from the blank were mostly more negative than the measured ones. This layer's mean shift is negative from the blank and positive from the stack with no layer, so the calculation doesn't show which way it moves a threshold.", "threshold_shift_of_all_cells_V": {"mean": -0.226, "standard_error": 0.082, "cells": 126, "mean_from_the_stack_with_no_layer": 0.037}, "r2SCAN": {"vacuum_step_hafnia_less_silica_eV": -0.825, "slab_gap_eV": 2.478, "highest_filled_state_shares": {"Si": 0.0, "O": 0.95, "Hf": 0.05, "Ho": 0.0, "W": 0.0}, "lowest_empty_state_shares": {"Si": 0.01, "O": 0.4, "Hf": 0.03, "Ho": 0.01, "W": 0.56}, "threshold_shift_V": -1.317, "largest_force_left_eV_per_angstrom": 0.103, "dopants": {"Ho": {"effective_coordination_number": 5.21, "oxygen_bond_angstrom": 2.24, "share_of_its_oxygens_on_Si": 0.19, "share_of_its_oxygens_on_Hf": 0.57}, "W": {"effective_coordination_number": 4.58, "oxygen_bond_angstrom": 1.821, "share_of_its_oxygens_on_Si": 0.22, "share_of_its_oxygens_on_Hf": 0.44}}, "Si_O_Si_bridges": 42, "oxygens_on_one_Si": 12, "O_O_bonds": 0}, "structure_from_the_learned_potentials": {"cell_angstrom": [10.5, 10.5, 30.0], "elements": "Si Si O O O Si O Si Si O O Si O O Si O O O O O O Si O O Si Si Si Si O O O Si O O O O Si O Si O O O O O Si O O O Si O O Si O Si O O Si O O O Si O Si O O O O O Si O Si O Hf O Hf O O O O O O O O O Hf Hf Hf Hf O O O O O O O Hf Hf Hf O O O O O Hf Hf O O O O Hf O Hf O O O Hf O Hf Hf O Hf O O Hf O O O O Hf Hf Hf O Hf O O O O O Hf O Hf O O O O O O O O O Ho O Ho O O O O W O O W O W O Ho O W Ho O O", "tags": "11010011101110000100101101000010011000100000001101111100010111110011101111111111112121212122211211222122222122221212212212121221212111212111122211111111111111111111111111", "positions_angstrom": [[7.553, 6.054, 14.611], [5.754, 7.571, 9.54], [6.332, 1.3, 5.223], [3.868, 4.109, 11.557], [5.314, 8.679, 8.431], [4.929, 1.329, 6.077], [5.079, 2.013, 10.788], [7.964, 4.063, 10.633], [7.961, 0.704, 14.682], [9.841, 3.925, 6.95], [6.422, 4.264, 11.084], [9.034, 1.242, 11.799], [1.218, 3.533, 11.495], [1.359, 10.039, 5.47], [8.41, 9.022, 7.418], [3.289, 8.158, 5.65], [5.456, 6.79, 6.447], [6.779, 10.289, 14.092], [3.045, 9.826, 7.663], [9.927, 9.384, 6.988], [4.531, 6.647, 10.045], [8.284, 3.799, 7.412], [2.466, 1.617, 10.25], [9.156, 0.988, 13.442], [10.483, 0.13, 6.115], [9.108, 6.659, 12.127], [7.74, 1.018, 5.998], [6.879, 6.454, 7.141], [4.402, 2.863, 6.157], [0.426, 1.409, 6.985], [0.007, 1.24, 11.102], [3.821, 6.833, 6.429], [3.861, 0.31, 5.387], [4.709, 1.776, 16.073], [4.159, 9.419, 19.72], [8.003, 7.577, 6.812], [0.567, 2.962, 7.377], [3.082, 6.84, 7.908], [1.03, 2.322, 10.421], [7.867, 2.301, 6.984], [8.279, 9.181, 9.01], [9.19, 0.723, 5.244], [6.716, 6.516, 8.76], [3.444, 5.372, 5.803], [4.472, 10.071, 8.436], [1.948, 3.514, 6.802], [7.419, 2.142, 15.202], [4.231, 10.262, 9.999], [2.856, 9.693, 6.033], [7.94, 6.875, 13.261], [8.411, 2.672, 11.378], [3.469, 5.826, 9.106], [6.494, 8.38, 10.775], [9.719, 5.102, 16.2], [8.104, 3.951, 9.004], [0.556, 2.949, 8.995], [3.469, 4.04, 6.752], [0.078, 6.66, 12.787], [7.447, 10.14, 6.78], [5.684, 9.776, 17.401], [5.264, 3.324, 11.73], [3.66, 0.468, 12.425], [2.376, 4.665, 11.509], [8.817, 5.323, 11.229], [3.98, 4.497, 8.258], [5.157, 0.792, 7.611], [2.243, 5.485, 10.1], [8.128, 0.0, 11.248], [3.807, 1.013, 10.935], [7.414, 4.981, 6.716], [8.017, 9.033, 10.581], [9.06, 7.987, 11.197], [7.747, 1.028, 20.674], [1.972, 5.526, 20.358], [5.759, 3.269, 19.11], [0.963, 8.89, 13.591], [9.321, 7.894, 21.154], [5.981, 4.194, 17.192], [5.357, 7.101, 18.47], [6.262, 5.135, 14.451], [4.25, 4.556, 19.544], [7.117, 4.986, 19.582], [2.362, 9.568, 24.768], [6.026, 7.627, 20.985], [2.36, 2.883, 23.242], [2.336, 3.847, 19.441], [5.859, 8.132, 23.248], [5.813, 3.322, 15.134], [4.11, 6.729, 22.762], [1.826, 5.46, 17.599], [9.362, 9.564, 24.773], [7.61, 9.251, 22.955], [2.359, 1.507, 24.715], [9.553, 5.425, 20.433], [2.628, 2.9, 17.583], [4.112, 0.218, 24.34], [6.139, 8.981, 19.311], [9.091, 3.77, 19.371], [2.36, 6.758, 24.718], [0.61, 9.251, 22.952], [0.613, 6.73, 22.761], [3.331, 7.934, 12.896], [0.61, 4.001, 22.95], [5.86, 2.884, 23.243], [7.611, 0.217, 24.341], [2.358, 4.316, 24.769], [7.609, 6.731, 22.762], [9.267, 2.704, 21.123], [4.109, 1.48, 22.759], [7.611, 5.467, 24.341], [0.613, 1.479, 22.757], [9.361, 2.883, 23.242], [7.339, 6.924, 15.971], [5.862, 4.312, 24.772], [9.446, 0.189, 21.112], [4.11, 5.467, 24.343], [7.612, 1.479, 22.758], [6.78, 6.031, 17.679], [0.611, 5.467, 24.34], [9.361, 6.754, 24.715], [0.481, 1.305, 20.609], [4.111, 4.002, 22.954], [7.767, 10.155, 19.062], [9.361, 8.133, 23.246], [2.272, 0.262, 20.725], [4.114, 9.254, 22.951], [9.36, 1.503, 24.711], [7.866, 7.53, 18.827], [2.362, 8.134, 23.245], [4.295, 0.829, 20.731], [0.611, 0.218, 24.338], [0.387, 10.483, 18.961], [7.825, 6.606, 20.683], [2.198, 8.04, 20.975], [5.86, 9.561, 24.777], [0.484, 4.12, 15.804], [9.361, 4.314, 24.77], [2.372, 2.722, 21.047], [2.085, 9.385, 19.256], [0.82, 8.934, 16.55], [0.521, 6.841, 20.681], [5.862, 1.502, 24.71], [7.611, 4.002, 22.952], [5.858, 6.753, 24.718], [1.791, 1.732, 15.194], [2.887, 7.806, 18.058], [2.238, 5.555, 12.836], [6.071, 10.367, 20.94], [8.871, 4.67, 17.502], [8.841, 5.066, 14.861], [0.498, 10.422, 14.971], [7.658, 2.38, 19.065], [3.994, 6.711, 20.255], [4.64, 1.613, 18.9], [3.889, 9.747, 15.273], [2.13, 6.952, 15.264], [3.523, 4.03, 15.166], [1.497, 7.166, 17.082], [5.479, 2.853, 13.242], [0.514, 7.76, 18.816], [4.302, 0.175, 16.744], [10.206, 6.616, 16.505], [1.796, 7.279, 13.496], [2.779, 0.079, 17.649], [4.902, 9.579, 13.328], [8.966, 10.472, 15.796], [2.136, 3.301, 15.947], [9.361, 9.22, 17.939], [5.822, 2.519, 21.069], [0.419, 2.949, 19.161]]}, "structure_after_r2SCAN": {"cell_angstrom": [10.5, 10.5, 30.0], "elements": "Si Si O O O Si O Si Si O O Si O O Si O O O O O O Si O O Si Si Si Si O O O Si O O O O Si O Si O O O O O Si O O O Si O O Si O Si O O Si O O O Si O Si O O O O O Si O Si O Hf O Hf O O O O O O O O O Hf Hf Hf Hf O O O O O O O Hf Hf Hf O O O O O Hf Hf O O O O Hf O Hf O O O Hf O Hf Hf O Hf O O Hf O O O O Hf Hf Hf O Hf O O O O O Hf O Hf O O O O O O O O O Ho O Ho O O O O W O O W O W O Ho O W Ho O O", "tags": "11010011101110000100101101000010011000100000001101111100010111110011101111111111112121212122211211222122222122221212212212121221212111212111122211111111111111111111111111", "positions_angstrom": [[7.23, 6.099, 14.351], [5.734, 7.559, 9.53], [6.332, 1.3, 5.223], [3.82, 4.254, 11.582], [5.314, 8.679, 8.431], [4.929, 1.329, 6.077], [4.897, 2.179, 10.567], [7.9, 4.134, 10.603], [7.715, 0.759, 14.593], [9.841, 3.925, 6.95], [6.342, 4.362, 10.948], [8.894, 1.309, 11.752], [1.235, 3.486, 11.48], [1.359, 10.039, 5.47], [8.41, 9.022, 7.418], [3.289, 8.158, 5.65], [5.456, 6.79, 6.447], [6.588, 10.324, 13.946], [3.045, 9.826, 7.663], [9.927, 9.384, 6.988], [4.508, 6.645, 10.037], [8.284, 3.799, 7.412], [2.344, 1.483, 10.206], [8.958, 1.041, 13.387], [10.483, 0.13, 6.115], [8.979, 6.724, 12.09], [7.74, 1.018, 5.998], [6.879, 6.454, 7.141], [4.402, 2.863, 6.157], [0.426, 1.409, 6.985], [-0.122, 1.28, 11.086], [3.821, 6.833, 6.429], [3.861, 0.31, 5.387], [4.381, 1.858, 15.687], [3.872, 9.683, 19.363], [8.003, 7.577, 6.812], [0.567, 2.962, 7.377], [3.082, 6.84, 7.908], [0.972, 2.289, 10.413], [7.867, 2.301, 6.984], [8.279, 9.181, 9.01], [9.19, 0.723, 5.244], [6.716, 6.516, 8.76], [3.444, 5.372, 5.803], [4.472, 10.071, 8.436], [1.948, 3.514, 6.802], [7.174, 2.182, 15.131], [4.263, 10.28, 10.002], [2.856, 9.693, 6.033], [7.67, 6.952, 13.04], [8.296, 2.751, 11.376], [3.449, 5.819, 9.097], [6.448, 8.4, 10.764], [9.504, 5.198, 15.816], [8.104, 3.951, 9.004], [0.556, 2.949, 8.995], [3.469, 4.04, 6.752], [-0.142, 6.724, 12.904], [7.447, 10.14, 6.78], [5.452, 10.015, 17.099], [5.192, 3.412, 11.586], [3.718, 0.57, 12.368], [2.3, 4.704, 11.458], [8.767, 5.391, 11.168], [3.98, 4.497, 8.258], [5.157, 0.792, 7.611], [2.178, 5.475, 10.024], [7.996, 0.072, 11.178], [3.759, 1.065, 10.862], [7.414, 4.981, 6.716], [7.964, 9.08, 10.566], [9.036, 8.072, 11.184], [7.472, 1.26, 20.363], [1.746, 5.666, 20.156], [5.482, 3.501, 18.834], [0.854, 9.013, 13.38], [9.077, 8.086, 20.832], [5.733, 4.371, 16.886], [5.066, 7.344, 18.166], [5.91, 5.238, 14.151], [3.989, 4.84, 19.173], [6.868, 5.212, 19.254], [2.098, 9.79, 24.444], [5.755, 7.857, 20.67], [2.096, 3.106, 22.918], [2.095, 4.049, 19.108], [5.596, 8.355, 22.924], [5.596, 3.405, 14.921], [3.847, 6.951, 22.438], [1.311, 5.605, 17.529], [9.098, 9.786, 24.448], [7.346, 9.473, 22.631], [2.096, 1.73, 24.39], [9.281, 5.624, 20.104], [2.3, 3.151, 17.163], [3.849, 0.44, 24.015], [5.849, 9.224, 19.028], [8.849, 3.968, 19.041], [2.097, 6.98, 24.393], [0.347, 9.473, 22.628], [0.35, 6.952, 22.437], [3.174, 7.978, 12.662], [0.346, 4.223, 22.625], [5.597, 3.106, 22.918], [7.348, 0.439, 24.016], [2.094, 4.538, 24.444], [7.345, 6.953, 22.437], [8.995, 2.91, 20.802], [3.846, 1.702, 22.434], [7.347, 5.69, 24.017], [0.349, 1.701, 22.432], [9.097, 3.106, 22.918], [7.048, 7.021, 15.67], [5.598, 4.534, 24.447], [9.175, 0.398, 20.766], [3.846, 5.69, 24.019], [7.348, 1.702, 22.433], [6.463, 6.25, 17.41], [0.348, 5.689, 24.016], [9.097, 6.976, 24.391], [0.219, 1.507, 20.287], [3.847, 4.224, 22.63], [7.481, 10.378, 18.781], [9.097, 8.356, 22.922], [1.98, 0.431, 20.417], [3.85, 9.476, 22.627], [9.097, 1.726, 24.386], [7.584, 7.745, 18.506], [2.098, 8.356, 22.921], [3.964, 1.089, 20.419], [0.348, 0.44, 24.014], [0.145, 10.702, 18.622], [7.576, 6.833, 20.364], [1.93, 8.236, 20.631], [5.596, 9.784, 24.452], [0.308, 4.266, 15.361], [9.098, 4.536, 24.445], [2.156, 2.898, 20.716], [1.826, 9.582, 18.921], [0.544, 9.039, 16.335], [0.28, 6.988, 20.374], [5.598, 1.724, 24.385], [7.348, 4.224, 22.628], [5.594, 6.975, 24.393], [1.52, 1.718, 14.825], [2.587, 7.867, 17.854], [2.011, 5.651, 12.704], [5.76, 10.636, 20.616], [8.74, 4.794, 17.172], [8.482, 5.057, 14.58], [0.209, 10.472, 14.754], [7.375, 2.605, 18.755], [3.71, 6.928, 19.946], [4.189, 1.995, 18.664], [3.797, 9.65, 14.86], [2.033, 7.082, 15.123], [3.304, 4.044, 14.717], [1.164, 7.277, 16.871], [5.517, 2.829, 13.03], [0.166, 7.931, 18.531], [4.058, 0.199, 16.263], [9.996, 6.726, 16.009], [1.656, 7.39, 13.364], [2.558, 0.144, 17.201], [4.883, 9.479, 12.969], [8.713, 10.517, 15.687], [1.895, 3.334, 15.48], [9.082, 9.436, 17.722], [5.565, 2.784, 20.769], [0.182, 3.127, 18.875]]}, "notes_on_the_results": {"known_limit": "Where our DFT code holds a lanthanide's 4f shell in the core, it uses pslibrary's PAW files with an added f projector. That projector was set by agreement with VASP, so a repeat in VASP isn't wholly independent. "}, "run_times": ["melt and quench of 2 cells with the learned potential PET-MAD, 64 runs (170 atoms): 2,266 to 6,085 s each on 4 vCPUs (AMD EPYC, Intel Xeon).", "r²SCAN relaxation in our DFT code, 127 runs (170 atoms): 151 to 2,371 s each on 16 vCPUs (AMD EPYC, Intel Xeon).", "HSE06 single point in our DFT code, 4 runs (170 atoms): 523 to 592 s each on 16 vCPUs (AMD EPYC)."]}